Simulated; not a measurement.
{"formula": "C28H46Li2N4", "space_group": "P-1", "property": "electric field gradients and quadrupole couplings", "method": {"name": "r²SCAN+rVV10", "program": "dft", "known_error": "In our tests on 74 crystals, 83 quadrupole couplings of various elements lay typically 10% from the measured ones, and within 25% four times in five, though small ones can be far off."}, "notes": ["The gradients are for atoms at rest. Vzz is the tensor's principal value of largest size. A coupling is the size of eQVzz/h, for the isotope's tabulated quadrupole moment Q (Stone, IAEA, INDC(NDS)-0833, 2021). A site's number counts its element's sites in the structure's order.", "Our tests had no ²H, and no ¹⁴N in a molecule. Where water or a CH₃, NH₃ or NH₄ group turns, a measured coupling is an average, and can be far smaller."], "caution": "The crystal's structure or ground state is in some doubt; see the notes after the results.", "structure": {"cell": {"a": 8.477, "b": 8.877, "c": 9.935, "alpha": 101.95, "beta": 98.23, "gamma": 109.93}, "sites": [["Li", "2i", 0.1712, 0.436, 0.3305], ["C", "2i", 0.0008, 0.1032, 0.3564], ["C", "2i", 0.0455, 0.4656, 0.6792], ["C", "2i", 0.074, 0.5243, 0.558], ["C", "2i", 0.1123, 0.6669, 0.3258], ["C", "2i", 0.1451, 0.3743, 0.0122], ["C", "2i", 0.1966, 0.1769, 0.1243], ["C", "2i", 0.2373, 0.6272, 0.5443], ["C", "2i", 0.2528, 0.7122, 0.4356], ["C", "2i", 0.2546, 0.1446, 0.2632], ["C", "2i", 0.2814, 0.2348, 0.5134], ["C", "2i", 0.353, 0.8677, 0.9138], ["C", "2i", 0.4072, 0.875, 0.0551], ["C", "2i", 0.4224, 0.4475, 0.1622], ["C", "2i", 0.446, 0.9931, 0.8588], ["N", "2i", 0.1805, 0.213, 0.3735], ["N", "2i", 0.2367, 0.355, 0.1393], ["H", "2i", -0.0091, 0.9774, 0.361], ["H", "2i", 0.0064, 0.3089, -0.0017], ["H", "2i", 0.0524, 0.8448, 0.5603], ["H", "2i", 0.0769, 0.9074, 0.7453], ["H", "2i", 0.0566, 0.1135, 0.0869], ["H", "2i", 0.1202, 0.7284, 0.2419], ["H", "2i", 0.1562, 0.4995, 0.7657], ["H", "2i", 0.1712, 0.5058, 0.0229], ["H", "2i", 0.183, 0.3238, 0.9166], ["H", "2i", 0.22, 0.0097, 0.2476], ["H", "2i", 0.225, 0.287, 0.5941], ["H", "2i", 0.255, 0.1253, 0.0436], ["H", "2i", 0.2387, 0.7646, 0.8465], ["H", "2i", 0.2839, 0.1156, 0.5275], ["H", "2i", 0.3477, 0.6622, 0.6311], ["H", "2i", 0.3742, 0.8107, 0.4406], ["H", "2i", 0.3345, 0.7784, 0.0991], ["H", "2i", 0.3949, 0.2025, 0.2986], ["H", "2i", 0.4138, 0.3208, 0.5266], ["H", "2i", 0.4043, 0.9865, 0.7485], ["H", "2i", 0.4471, 0.5784, 0.1698], ["H", "2i", 0.4744, 0.3979, 0.0757], ["H", "2i", 0.4916, 0.4417, 0.2611]], "relaxed_in": "r²SCAN+rVV10", "starting_structure": "a measured one from the Crystallography Open Database"}, "values": {"sites": {"Li": {"Vzz_1e21_V_per_m2": 0.19, "asymmetry": 0.35, "isotope": "7Li", "quadrupole_coupling_size_MHz": 0.184, "highest_NQR_line_MHz": 0.094}, "C1": {"Vzz_1e21_V_per_m2": 2.51, "asymmetry": 0.22}, "C2": {"Vzz_1e21_V_per_m2": -0.66, "asymmetry": 0.43}, "C3": {"Vzz_1e21_V_per_m2": 3.35, "asymmetry": 0.13}, "C4": {"Vzz_1e21_V_per_m2": 1.66, "asymmetry": 0.65}, "C5": {"Vzz_1e21_V_per_m2": 2.29, "asymmetry": 0.12}, "C6": {"Vzz_1e21_V_per_m2": 2.33, "asymmetry": 0.15}, "C7": {"Vzz_1e21_V_per_m2": -0.78, "asymmetry": 0.33}, "C8": {"Vzz_1e21_V_per_m2": 1.69, "asymmetry": 0.6}, "C9": {"Vzz_1e21_V_per_m2": 2.11, "asymmetry": 0.32}, "C10": {"Vzz_1e21_V_per_m2": 2.49, "asymmetry": 0.24}, "C11": {"Vzz_1e21_V_per_m2": 3.13, "asymmetry": 0.03}, "C12": {"Vzz_1e21_V_per_m2": 2.86, "asymmetry": 0.22}, "C13": {"Vzz_1e21_V_per_m2": 2.39, "asymmetry": 0.11}, "C14": {"Vzz_1e21_V_per_m2": 3.04, "asymmetry": 0.13}, "N1": {"Vzz_1e21_V_per_m2": -10.6, "asymmetry": 0.01, "Vzz_axis": "at 71° to its shortest bond (to C)", "isotope": "14N", "quadrupole_coupling_size_MHz": 5.25, "highest_NQR_line_MHz": 3.95}, "N2": {"Vzz_1e21_V_per_m2": -10.6, "asymmetry": 0.03, "Vzz_axis": "at 71° to its shortest bond (to C)", "isotope": "14N", "quadrupole_coupling_size_MHz": 5.26, "highest_NQR_line_MHz": 3.98}, "H1": {"Vzz_1e21_V_per_m2": 2.6, "asymmetry": 0.06, "isotope": "2H", "quadrupole_coupling_size_MHz": 0.18, "highest_NQR_line_MHz": 0.138}, "H2": {"Vzz_1e21_V_per_m2": 2.77, "asymmetry": 0.07, "isotope": "2H", "quadrupole_coupling_size_MHz": 0.191, "highest_NQR_line_MHz": 0.147}, "H3": {"Vzz_1e21_V_per_m2": 2.67, "asymmetry": 0.07, "isotope": "2H", "quadrupole_coupling_size_MHz": 0.185, "highest_NQR_line_MHz": 0.141}, "H4": {"Vzz_1e21_V_per_m2": 2.78, "asymmetry": 0.07, "isotope": "2H", "quadrupole_coupling_size_MHz": 0.192, "highest_NQR_line_MHz": 0.147}, "H5": {"Vzz_1e21_V_per_m2": 2.7, "asymmetry": 0.06, "isotope": "2H", "quadrupole_coupling_size_MHz": 0.187, "highest_NQR_line_MHz": 0.143}, "H6": {"Vzz_1e21_V_per_m2": 3.0, "asymmetry": 0.08, "isotope": "2H", "quadrupole_coupling_size_MHz": 0.207, "highest_NQR_line_MHz": 0.16}, "H7": {"Vzz_1e21_V_per_m2": 2.99, "asymmetry": 0.12, "isotope": "2H", "quadrupole_coupling_size_MHz": 0.206, "highest_NQR_line_MHz": 0.161}, "H8": {"Vzz_1e21_V_per_m2": 2.81, "asymmetry": 0.06, "isotope": "2H", "quadrupole_coupling_size_MHz": 0.194, "highest_NQR_line_MHz": 0.148}, "H9": {"Vzz_1e21_V_per_m2": 2.59, "asymmetry": 0.06, "isotope": "2H", "quadrupole_coupling_size_MHz": 0.179, "highest_NQR_line_MHz": 0.137}, "H10": {"Vzz_1e21_V_per_m2": 2.59, "asymmetry": 0.05, "isotope": "2H", "quadrupole_coupling_size_MHz": 0.179, "highest_NQR_line_MHz": 0.136}, "H11": {"Vzz_1e21_V_per_m2": 2.7, "asymmetry": 0.06, "isotope": "2H", "quadrupole_coupling_size_MHz": 0.186, "highest_NQR_line_MHz": 0.143}, "H12": {"Vzz_1e21_V_per_m2": 2.55, "asymmetry": 0.05, "isotope": "2H", "quadrupole_coupling_size_MHz": 0.176, "highest_NQR_line_MHz": 0.135}, "H13": {"Vzz_1e21_V_per_m2": 2.77, "asymmetry": 0.05, "isotope": "2H", "quadrupole_coupling_size_MHz": 0.191, "highest_NQR_line_MHz": 0.146}, "H14": {"Vzz_1e21_V_per_m2": 2.6, "asymmetry": 0.06, "isotope": "2H", "quadrupole_coupling_size_MHz": 0.179, "highest_NQR_line_MHz": 0.137}, "H15": {"Vzz_1e21_V_per_m2": 3.05, "asymmetry": 0.13, "isotope": "2H", "quadrupole_coupling_size_MHz": 0.21, "highest_NQR_line_MHz": 0.165}, "H16": {"Vzz_1e21_V_per_m2": 2.95, "asymmetry": 0.08, "isotope": "2H", "quadrupole_coupling_size_MHz": 0.204, "highest_NQR_line_MHz": 0.157}, "H17": {"Vzz_1e21_V_per_m2": 2.88, "asymmetry": 0.06, "isotope": "2H", "quadrupole_coupling_size_MHz": 0.199, "highest_NQR_line_MHz": 0.152}, "H18": {"Vzz_1e21_V_per_m2": 2.73, "asymmetry": 0.05, "isotope": "2H", "quadrupole_coupling_size_MHz": 0.189, "highest_NQR_line_MHz": 0.144}, "H19": {"Vzz_1e21_V_per_m2": 2.75, "asymmetry": 0.07, "isotope": "2H", "quadrupole_coupling_size_MHz": 0.19, "highest_NQR_line_MHz": 0.146}, "H20": {"Vzz_1e21_V_per_m2": 2.86, "asymmetry": 0.05, "isotope": "2H", "quadrupole_coupling_size_MHz": 0.197, "highest_NQR_line_MHz": 0.151}, "H21": {"Vzz_1e21_V_per_m2": 2.77, "asymmetry": 0.06, "isotope": "2H", "quadrupole_coupling_size_MHz": 0.191, "highest_NQR_line_MHz": 0.146}, "H22": {"Vzz_1e21_V_per_m2": 2.62, "asymmetry": 0.07, "isotope": "2H", "quadrupole_coupling_size_MHz": 0.181, "highest_NQR_line_MHz": 0.139}, "H23": {"Vzz_1e21_V_per_m2": 2.76, "asymmetry": 0.06, "isotope": "2H", "quadrupole_coupling_size_MHz": 0.191, "highest_NQR_line_MHz": 0.146}}}, "ground_state": {"method": "r²SCAN+rVV10", "program": "dft", "energy_above_hull_meV_per_atom": 146, "magnetic_order": "none"}, "notes_on_the_results": {"notes": ["By Löwdin's projections, N1's p orbital along the axis of Vzz holds 1.68 electrons, and the two across it 1.14 each on average; N2's p orbital along the axis of Vzz holds 1.68 electrons, and the two across it 1.14 each on average. These counts move charge from anions to cations, so they compare only between sites with like neighbours, and to about 0.03 electron. In our tests such counts followed large changes of a gradient, but not always those of about 10%.", "The remaining notes are on the crystal's structure and ground state.", "Its volume ends 6% smaller than in the measured structure from which it began. The calculation leaves out thermal and zero-point expansion.", "In our tests on crystals of molecules, so narrow a gap in r²SCAN+rVV10 was typically 25 to 40% narrower than HSE06's, which may itself be too narrow."]}, "run_times": {"this_property": ["r²SCAN+rVV10 single point with electric field gradients (80 atoms, 64 k-points): 28 s on 16 vCPUs (AMD EPYC).", "r²SCAN+rVV10 single point (80 atoms, 64 k-points): 47 s on 16 vCPUs (AMD EPYC).", "Together these used 20 vCPU-minutes."]}}